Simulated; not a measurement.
{"formula": "SrAu2Sn2", "space_group": "I4/mmm", "property": "optical response and colour of a metal", "method": {"name": "r²SCAN", "program": "dft", "known_error": "In our tests on 21 metals, its reflectance near 633 nm missed the measured one by 4 percentage points in the median, but by 19 to 28 in copper, TiN and AuAl₂, and in an earlier test by 38 in VN."}, "notes": ["The spectrum is that of independent particles, without local fields or spin–orbit coupling. The free electrons' damping isn't calculated, but taken as 0.1 eV. The transitions between bands are smeared by 0.1 eV, and their lifetimes, which would smooth peaks and dips, are left out.", "A reflectance is a flat surface's at normal incidence, and the colour is that of its mirror reflection in daylight. They and ε are means over polarisations. The film is free-standing and has that mean ε, and the sunlight is AM1.5G. The sphere is far smaller than the wavelength, and a value for a range is a mean over photon energy. The dip is the lowest clear local minimum from 390 to 750 nm, and its place is only rough.", "r²SCAN puts the filled d bands of Au too high, so any transitions from them begin too low, in a true metal by some tenths of an eV.", "The lowest plasmon is taken as the first energy at which ε₁ rises through zero with an ε₂ under 2, or under 5 if that zero is sharp. The strongest peak of energy loss can lie far higher. Over 8 eV ε₁ often grazes zero, so the plasmon can be many eV wide, and another zero could have counted. Its energy hasn't been tested against measurement."], "caution": "The crystal's structure or ground state is in some doubt; see the notes after the results.", "structure": {"cell": {"a": 4.813, "c": 11.045}, "sites": [["Sr", "2a", 0, 0, 0], ["Au", "4d", 0, 0.5, 0.25], ["Sn", "4e", 0, 0, 0.3711]], "relaxed_in": "r²SCAN", "starting_structure": "a calculated one from the Open Quantum Materials Database"}, "values": {"unscreened_plasma_energy_of_free_electrons_eV": 5.71, "least_unscreened_plasma_energy_over_polarisations_eV": 5.52, "polarisation_of_plasmon_and_onset": "none, as they are those of the mean ε", "lowest_plasmon_eV": 11.74, "interband_onset_eV": null, "reflectance_percent": {"450 nm": 58, "550 nm": 56, "633 nm": 48, "650 nm": 47}, "permittivity_at_633_nm": {"ε1": 6.8, "ε2": 21}, "dip_in_reflectance": {"wavelength_nm": 660, "reflectance_percent": 47}, "interband_ε2": {"0.5 eV": 36, "0.75 eV": 20, "1 eV": 10, "1.25 eV": 8.1, "1.5 eV": 11, "2 eV": 22, "3 eV": 13, "5 eV": 5.5}, "colour_CIELAB": {"L*": 79, "a*": -3, "b*": -3, "C*": 4}, "sunlight_absorbed_by_an_opaque_piece_percent": 39, "daylight_through_a_10_nm_film_percent": 20, "width_of_hyperbolic_range_eV": 0.0, "absorption_of_a_small_sphere_in_water_um2_per_um3": {"400 to 700 nm": 16, "700 to 1350 nm": 8.1}, "mean_interband_ε2_from_800_to_2500_nm": 15}, "ground_state": {"method": "r²SCAN", "program": "dft", "energy_above_hull_meV_per_atom": 40, "magnetic_order": "none"}, "notes_on_the_results": {"notes": ["The free electrons' plasma energy is 5.71 eV (5.5 across c and 6.1 along c). The mean ε₁ first rises through zero at 1.45 eV, but with an ε₂ of 11 that is too damped to count as a plasmon. The lowest zero that is sharp, or has little loss, is the plasmon at 11.74 eV.", "Up to 8 eV, the mean ε₂ of the transitions between bands has a local peak of 24 at 2.1 eV. It is already over 1 at 0.3 eV, the lowest energy that is looked at, so no onset is given. A clear window, in which it stays under 1 just above the plasmon, is looked for only where the plasmon lies under 5 eV.", "At 633 nm, by axis, ε is 9.4 + 27i across c and 1.7 + 8.4i along c. Depending on the polarisation, it reflects 55% across c and 36% along c, a contrast of 19 points.", "Between 0.5 and 5 eV, a small sphere of it in water absorbs with its most prominent peak at 1.78 eV, where its cross-section for each volume is 15 μm² per μm³ and ε is −3.3 + 6.1i for the polarisation that absorbs most. By 5 eV that cross-section has risen further, to 89. The sphere's plasmon needs ε₁ near −3.5 and a small ε₂.", "From 1.30 eV to 1.88 eV, ε₁ is negative for one polarisation and positive for another, and that is the widest of several such stretches. But to count as hyperbolic it has to be larger in size than ε₂ in both, and no such range is 0.05 eV wide. Within that stretch it comes nearest at 1.52 eV, where ε is 8.3 + 15i across c and −11 + 7.2i along c.", "The remaining notes are on the crystal's structure and ground state.", "The crystal lies 40 meV per atom above another structure of this formula, one from the Materials Project in space group P4/nmm."]}, "run_times": {"this_property": ["r²SCAN single point with independent-particle optics (5 atoms, 512 k-points, 80 bands, k·p interpolation between the k-points): 1.7 min on 4 vCPUs (Intel Xeon)."]}}